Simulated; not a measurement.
{"material": "Zn₀.₃₇₅Mg₀.₆₂₅S₀.₅Te₀.₅/Al₀.₂₅Ga₀.₇₅P₀.₂₅Sb₀.₇₅ on InP(110)", "family": "junctions between semiconductors of different families", "design": {"substrate": "InP", "face": "110", "first": "Zn0.375Mg0.625S0.5Te0.5", "second": "Al0.25Ga0.75P0.25Sb0.75"}, "junction": "Zn₀.₃₇₅Mg₀.₆₂₅S₀.₅Te₀.₅/Al₀.₂₅Ga₀.₇₅P₀.₂₅Sb₀.₇₅ on InP(110)", "substrate": "InP", "face": "110", "method": "VASP. Each layer is strained to the substrate's lattice and relaxed in r²SCAN+rVV10. Its band edges are HSE06's, plus the shift that spin–orbit coupling gives the valence edge in r²SCAN. A superlattice of the two, relaxed in r²SCAN, lines them up. An alloy's conduction edge is the centre of its lowest unfolded valley. Its valence edge comes from the centre of its cell's three top levels, split again by the standard three-band formula, with its parents' calculated splitting under this strain and the cell's own strength of spin–orbit coupling.", "check_against_measurements": {"summary": "Against 14 measured junctions between families, the barrier for holes missed by 0.38 eV on average and by up to 0.75. Ten have germanium or its tin alloy as one side, six of them from one laboratory, and all ten steps came out too large in size. Only two join a III–V to a II–VI, and both came out about 0.2 eV too small. The other two, with silicon and copper chloride, came out 0.6 eV too small, and silicon-rich layers were left out of these rules after that was seen. Ten were measured on (001), where the offset depends on the interface's make-up, and all were calculated on (110). Barriers for electrons missed by 0.34 on average, their changes were no better than predicting none, and the gaps weren't scored.", "properties": {"barrier for holes": {"bar": "missed, with values 0.38 eV off on average against a bar of 0.34, though its error in a change is 0.17 where predicting no change has 0.49", "least_change_taken_as_resolved": "0.65 eV"}}, "failed": {"barrier for electrons": "an error in a change of 0.34 eV, against a bar of 0.17 and 0.33 for predicting no change"}}, "limits": "The atoms are at rest and the interfaces abrupt. Each layer is taken as coherent and uniform, whether or not it could be grown so. This method's gaps are mostly too small, by up to about 0.3 eV in cubic III–V compounds, 0.5 in cubic II–VI ones and 0.9 in ZnO, so it can close a narrow gap that is really open. Real interfaces between families mix and dope each other, which is left out. Against the centre of the top levels in cells of 256 atoms, in r²SCAN without spin–orbit coupling, an alloy's valence edge was mostly within 0.04 eV, but up to 0.12 too low in alloys of very unlike anions, whose highest, partly localised level lay up to 0.18 above it. The small cell also mixes the valleys, so the conduction edge can lie 0.3 eV above the cell's lowest level, and is then uncertain by about 0.1.", "definition": "A barrier is the step in energy that a carrier meets in passing from the first layer into the second, as the mean of the superlattice's two interfaces. For electrons it is the second layer's conduction edge less the first's, and for holes the first layer's valence edge less the second's.", "barriers_eV": {"HSE06": {"electrons": -0.139, "holes": -1.384}, "HSE06 with spin–orbit coupling": {"electrons": -0.139, "holes": -1.399}}, "alignment_as_calculated": "of type I, with both carriers in the second layer, though its smaller barrier is near enough to zero for the method's error to change the type", "first_layer": {"material": "Zn0.375Mg0.625S0.5Te0.5", "cell": "one special quasirandom structure of 32 atoms", "unstrained_a_by_Vegards_law_A": 5.929, "mean_strain_in_plane_percent": -0.74, "strain_along_growth_axis_percent": 0.77, "mean_tensile_stress_in_plane_GPa": -0.2, "mean_bond_lengths_A": {"Mg–S": 2.463, "Mg–Te": 2.756, "Zn–S": 2.391, "Zn–Te": 2.621}, "band_gap_eV": {"HSE06": 2.754, "HSE06 with spin–orbit coupling": 2.599}, "HSE06_valleys_above_conduction_edge_eV": {"Γ": [0.0], "X": [0.59, 0.59, 0.5], "Δ": [0.74, 0.74, 0.66], "L": [0.99, 0.98, 1.03, 1.08]}, "splitting_of_top_two_valence_bands_from_its_parents_under_this_strain_eV": 0.053, "small_cells_own_highest_level_above_the_valence_edge_eV": 0.115, "structure_before_relaxing": {"cell_A": [[8.323, 0.0, 0.0], [0.0, 11.77, 0.0], [0.0, 0.0, 8.422]], "symbols": ["Zn", "S", "Zn", "Te", "Mg", "S", "Zn", "Te", "Mg", "Te", "Mg", "Te", "Mg", "S", "Mg", "S", "Mg", "Te", "Mg", "Te", "Zn", "S", "Zn", "S", "Zn", "Te", "Mg", "S", "Mg", "Te", "Mg", "S"], "positions_A": [[0.0, 0.0, 1.053], [0.0, 1.471, 3.158], [2.081, 2.942, 3.158], [2.081, 4.414, 1.053], [0.0, 0.0, 5.264], [0.0, 1.471, 7.37], [2.081, 2.942, 7.37], [2.081, 4.414, 5.264], [0.0, 5.885, 1.053], [0.0, 7.356, 3.158], [2.081, 8.828, 3.158], [2.081, 10.299, 1.053], [0.0, 5.885, 5.264], [0.0, 7.356, 7.37], [2.081, 8.828, 7.37], [2.081, 10.299, 5.264], [4.161, 0.0, 1.053], [4.161, 1.471, 3.158], [6.242, 2.942, 3.158], [6.242, 4.414, 1.053], [4.161, 0.0, 5.264], [4.161, 1.471, 7.37], [6.242, 2.942, 7.37], [6.242, 4.414, 5.264], [4.161, 5.885, 1.053], [4.161, 7.356, 3.158], [6.242, 8.828, 3.158], [6.242, 10.299, 1.053], [4.161, 5.885, 5.264], [4.161, 7.356, 7.37], [6.242, 8.828, 7.37], [6.242, 10.299, 5.264]]}, "structure_after_relaxing": {"cell_A": [[8.323, 0.0, 0.0], [0.0, 11.77, 0.0], [0.0, 0.0, 8.449]], "symbols": ["Zn", "S", "Zn", "Te", "Mg", "S", "Zn", "Te", "Mg", "Te", "Mg", "Te", "Mg", "S", "Mg", "S", "Mg", "Te", "Mg", "Te", "Zn", "S", "Zn", "S", "Zn", "Te", "Mg", "S", "Mg", "Te", "Mg", "S"], "positions_A": [[-0.133, 0.178, 1.009], [-0.002, 1.314, 3.127], [1.9, 2.687, 3.152], [2.057, 4.213, 1.017], [0.001, 0.083, 5.312], [-0.064, 1.42, 7.423], [2.059, 2.592, 7.39], [1.96, 4.168, 5.311], [0.012, 6.086, 0.879], [-0.035, 7.452, 3.272], [2.137, 9.106, 3.379], [1.998, 10.436, 0.974], [-0.229, 5.854, 5.512], [-0.079, 7.476, 7.332], [1.915, 8.862, 7.176], [2.112, 10.507, 5.376], [4.343, 0.089, 0.823], [4.167, 1.369, 3.259], [6.471, 2.889, 3.324], [6.252, 4.289, 0.95], [4.186, -0.053, 5.458], [4.209, 1.453, 7.264], [6.253, 2.739, 7.27], [6.313, 4.179, 5.397], [4.134, 5.813, 1.046], [4.234, 7.353, 3.163], [6.237, 9.281, 3.175], [6.344, 10.478, 0.995], [4.326, 5.578, 5.277], [4.193, 7.348, 7.378], [6.371, 9.062, 7.406], [6.229, 10.477, 5.365]]}}, "second_layer": {"material": "Al0.25Ga0.75P0.25Sb0.75", "cell": "one special quasirandom structure of 32 atoms", "unstrained_a_by_Vegards_law_A": 5.953, "mean_strain_in_plane_percent": -1.14, "strain_along_growth_axis_percent": 0.74, "mean_tensile_stress_in_plane_GPa": -1.5, "mean_bond_lengths_A": {"Al–P": 2.398, "Al–Sb": 2.633, "Ga–P": 2.421, "Ga–Sb": 2.615}, "band_gap_eV": {"HSE06": 1.23, "HSE06 with spin–orbit coupling": 1.061}, "HSE06_valleys_above_conduction_edge_eV": {"L": [0.2, 0.19, 0.0, 0.01], "Δ": [0.22, 0.22, 0.01], "X": [0.24, 0.25, 0.04], "Γ": [0.14]}, "splitting_of_top_two_valence_bands_from_its_parents_under_this_strain_eV": 0.09, "small_cells_own_highest_level_above_the_valence_edge_eV": 0.033, "structure_before_relaxing": {"cell_A": [[8.323, 0.0, 0.0], [0.0, 11.77, 0.0], [0.0, 0.0, 8.477]], "symbols": ["Al", "Sb", "Al", "Sb", "Al", "P", "Ga", "P", "Ga", "Sb", "Al", "Sb", "Ga", "Sb", "Ga", "Sb", "Ga", "P", "Ga", "Sb", "Ga", "Sb", "Ga", "P", "Ga", "Sb", "Ga", "Sb", "Ga", "Sb", "Ga", "Sb"], "positions_A": [[0.0, 0.0, 1.06], [0.0, 1.471, 3.179], [2.081, 2.942, 3.179], [2.081, 4.414, 1.06], [0.0, 0.0, 5.298], [0.0, 1.471, 7.417], [2.081, 2.942, 7.417], [2.081, 4.414, 5.298], [0.0, 5.885, 1.06], [0.0, 7.356, 3.179], [2.081, 8.828, 3.179], [2.081, 10.299, 1.06], [0.0, 5.885, 5.298], [0.0, 7.356, 7.417], [2.081, 8.828, 7.417], [2.081, 10.299, 5.298], [4.161, 0.0, 1.06], [4.161, 1.471, 3.179], [6.242, 2.942, 3.179], [6.242, 4.414, 1.06], [4.161, 0.0, 5.298], [4.161, 1.471, 7.417], [6.242, 2.942, 7.417], [6.242, 4.414, 5.298], [4.161, 5.885, 1.06], [4.161, 7.356, 3.179], [6.242, 8.828, 3.179], [6.242, 10.299, 1.06], [4.161, 5.885, 5.298], [4.161, 7.356, 7.417], [6.242, 8.828, 7.417], [6.242, 10.299, 5.298]]}, "structure_after_relaxing": {"cell_A": [[8.323, 0.0, 0.0], [0.0, 11.77, 0.0], [0.0, 0.0, 8.481]], "symbols": ["Al", "Sb", "Al", "Sb", "Al", "P", "Ga", "P", "Ga", "Sb", "Al", "Sb", "Ga", "Sb", "Ga", "Sb", "Ga", "P", "Ga", "Sb", "Ga", "Sb", "Ga", "P", "Ga", "Sb", "Ga", "Sb", "Ga", "Sb", "Ga", "Sb"], "positions_A": [[-0.008, 0.224, 0.875], [-0.003, 1.527, 3.206], [2.217, 2.947, 3.347], [2.082, 4.317, 1.063], [-0.009, 0.162, 5.455], [-0.003, 1.586, 7.359], [1.975, 2.956, 7.28], [2.083, 4.32, 5.309], [-0.001, 5.852, 1.073], [0.0, 7.251, 3.237], [2.063, 8.834, 3.193], [2.074, 10.38, 1.046], [-0.005, 5.617, 5.288], [-0.004, 7.28, 7.374], [2.11, 8.837, 7.392], [2.074, 10.376, 5.3], [4.165, 0.195, 1.224], [4.167, 1.556, 3.246], [6.123, 2.949, 3.328], [6.237, 4.322, 1.059], [4.166, 0.131, 5.162], [4.166, 1.518, 7.389], [6.35, 2.958, 7.276], [6.241, 4.317, 5.303], [4.16, 5.855, 1.037], [4.169, 7.258, 3.232], [6.267, 8.822, 3.199], [6.242, 10.362, 1.06], [4.167, 5.615, 5.328], [4.159, 7.262, 7.366], [6.205, 8.833, 7.398], [6.242, 10.359, 5.297]]}}, "superlattice_before_relaxing": {"cell_A": [[8.323, 0.0, 0.0], [0.0, 11.77, 0.0], [0.0, 0.0, 33.861]], "symbols": ["Zn", "S", "Zn", "Te", "Mg", "S", "Zn", "Te", "Mg", "Te", "Mg", "Te", "Mg", "S", "Mg", "S", "Mg", "Te", "Mg", "Te", "Zn", "S", "Zn", "S", "Zn", "Te", "Mg", "S", "Mg", "Te", "Mg", "S", "Zn", "S", "Zn", "Te", "Mg", "S", "Zn", "Te", "Mg", "Te", "Mg", "Te", "Mg", "S", "Mg", "S", "Mg", "Te", "Mg", "Te", "Zn", "S", "Zn", "S", "Zn", "Te", "Mg", "S", "Mg", "Te", "Mg", "S", "Al", "Sb", "Al", "Sb", "Al", "P", "Ga", "P", "Ga", "Sb", "Al", "Sb", "Ga", "Sb", "Ga", "Sb", "Ga", "P", "Ga", "Sb", "Ga", "Sb", "Ga", "P", "Ga", "Sb", "Ga", "Sb", "Ga", "Sb", "Ga", "Sb", "Al", "Sb", "Al", "Sb", "Al", "P", "Ga", "P", "Ga", "Sb", "Al", "Sb", "Ga", "Sb", "Ga", "Sb", "Ga", "P", "Ga", "Sb", "Ga", "Sb", "Ga", "P", "Ga", "Sb", "Ga", "Sb", "Ga", "Sb", "Ga", "Sb"], "positions_A": [[8.19, 0.178, 1.009], [8.321, 1.314, 3.127], [1.9, 2.687, 3.152], [2.057, 4.213, 1.017], [0.001, 0.083, 5.312], [8.259, 1.42, 7.423], [2.059, 2.592, 7.39], [1.96, 4.168, 5.311], [0.012, 6.086, 0.879], [8.287, 7.452, 3.272], [2.137, 9.106, 3.379], [1.998, 10.436, 0.974], [8.093, 5.854, 5.512], [8.244, 7.476, 7.332], [1.915, 8.862, 7.176], [2.112, 10.507, 5.376], [4.343, 0.089, 0.823], [4.167, 1.369, 3.259], [6.471, 2.889, 3.324], [6.252, 4.289, 0.95], [4.186, 11.717, 5.458], [4.209, 1.453, 7.264], [6.253, 2.739, 7.27], [6.313, 4.179, 5.397], [4.134, 5.813, 1.046], [4.234, 7.353, 3.163], [6.237, 9.281, 3.175], [6.344, 10.478, 0.995], [4.326, 5.578, 5.277], [4.193, 7.348, 7.378], [6.371, 9.062, 7.406], [6.229, 10.477, 5.365], [8.19, 0.178, 9.458], [8.321, 1.314, 11.576], [1.9, 2.687, 11.601], [2.057, 4.213, 9.466], [0.001, 0.083, 13.761], [8.259, 1.42, 15.873], [2.059, 2.592, 15.839], [1.96, 4.168, 13.76], [0.012, 6.086, 9.328], [8.287, 7.452, 11.722], [2.137, 9.106, 11.828], [1.998, 10.436, 9.424], [8.093, 5.854, 13.961], [8.244, 7.476, 15.782], [1.915, 8.862, 15.625], [2.112, 10.507, 13.825], [4.343, 0.089, 9.272], [4.167, 1.369, 11.708], [6.471, 2.889, 11.773], [6.252, 4.289, 9.399], [4.186, 11.717, 13.907], [4.209, 1.453, 15.713], [6.253, 2.739, 15.719], [6.313, 4.179, 13.846], [4.134, 5.813, 9.495], [4.234, 7.353, 11.612], [6.237, 9.281, 11.625], [6.344, 10.478, 9.445], [4.326, 5.578, 13.727], [4.193, 7.348, 15.828], [6.371, 9.062, 15.855], [6.229, 10.477, 13.815], [8.314, 0.224, 17.773], [8.32, 1.527, 20.104], [2.217, 2.947, 20.245], [2.082, 4.317, 17.961], [8.314, 0.162, 22.354], [8.32, 1.586, 24.258], [1.975, 2.956, 24.179], [2.083, 4.32, 22.208], [8.321, 5.852, 17.972], [0.0, 7.251, 20.136], [2.063, 8.834, 20.092], [2.074, 10.38, 17.945], [8.318, 5.617, 22.187], [8.319, 7.28, 24.272], [2.11, 8.837, 24.291], [2.074, 10.376, 22.198], [4.165, 0.195, 18.123], [4.167, 1.556, 20.145], [6.123, 2.949, 20.227], [6.237, 4.322, 17.958], [4.166, 0.131, 22.061], [4.166, 1.518, 24.288], [6.35, 2.958, 24.174], [6.241, 4.317, 22.202], [4.16, 5.855, 17.935], [4.169, 7.258, 20.131], [6.267, 8.822, 20.098], [6.242, 10.362, 17.959], [4.167, 5.615, 22.227], [4.159, 7.262, 24.265], [6.205, 8.833, 24.297], [6.242, 10.359, 22.196], [8.314, 0.224, 26.255], [8.32, 1.527, 28.586], [2.217, 2.947, 28.727], [2.082, 4.317, 26.443], [8.314, 0.162, 30.835], [8.32, 1.586, 32.739], [1.975, 2.956, 32.66], [2.083, 4.32, 30.69], [8.321, 5.852, 26.453], [0.0, 7.251, 28.617], [2.063, 8.834, 28.573], [2.074, 10.38, 26.426], [8.318, 5.617, 30.668], [8.319, 7.28, 32.754], [2.11, 8.837, 32.772], [2.074, 10.376, 30.68], [4.165, 0.195, 26.604], [4.167, 1.556, 28.627], [6.123, 2.949, 28.708], [6.237, 4.322, 26.439], [4.166, 0.131, 30.542], [4.166, 1.518, 32.769], [6.35, 2.958, 32.656], [6.241, 4.317, 30.683], [4.16, 5.855, 26.417], [4.169, 7.258, 28.612], [6.267, 8.822, 28.579], [6.242, 10.362, 26.44], [4.167, 5.615, 30.708], [4.159, 7.262, 32.746], [6.205, 8.833, 32.778], [6.242, 10.359, 30.677]]}, "superlattice_after_relaxing": {"cell_A": [[8.323, 0.0, 0.0], [0.0, 11.77, 0.0], [0.0, 0.0, 33.861]], "symbols": ["Zn", "S", "Zn", "Te", "Mg", "S", "Zn", "Te", "Mg", "Te", "Mg", "Te", "Mg", "S", "Mg", "S", "Mg", "Te", "Mg", "Te", "Zn", "S", "Zn", "S", "Zn", "Te", "Mg", "S", "Mg", "Te", "Mg", "S", "Zn", "S", "Zn", "Te", "Mg", "S", "Zn", "Te", "Mg", "Te", "Mg", "Te", "Mg", "S", "Mg", "S", "Mg", "Te", "Mg", "Te", "Zn", "S", "Zn", "S", "Zn", "Te", "Mg", "S", "Mg", "Te", "Mg", "S", "Al", "Sb", "Al", "Sb", "Al", "P", "Ga", "P", "Ga", "Sb", "Al", "Sb", "Ga", "Sb", "Ga", "Sb", "Ga", "P", "Ga", "Sb", "Ga", "Sb", "Ga", "P", "Ga", "Sb", "Ga", "Sb", "Ga", "Sb", "Ga", "Sb", "Al", "Sb", "Al", "Sb", "Al", "P", "Ga", "P", "Ga", "Sb", "Al", "Sb", "Ga", "Sb", "Ga", "Sb", "Ga", "P", "Ga", "Sb", "Ga", "Sb", "Ga", "P", "Ga", "Sb", "Ga", "Sb", "Ga", "Sb", "Ga", "Sb"], "positions_A": [[8.191, 0.233, 0.829], [8.311, 1.164, 3.11], [1.905, 2.504, 3.114], [2.067, 4.197, 1.09], [0.011, -0.028, 5.337], [8.27, 1.317, 7.439], [2.069, 2.497, 7.394], [1.98, 4.029, 5.276], [0.014, 5.988, 1.229], [8.281, 7.417, 3.53], [2.133, 9.034, 3.422], [1.949, 10.335, 0.974], [8.116, 5.689, 5.657], [8.257, 7.346, 7.45], [1.917, 8.743, 7.212], [2.114, 10.41, 5.432], [4.369, -0.142, 0.895], [4.174, 1.193, 3.299], [6.461, 2.737, 3.347], [6.237, 4.265, 1.042], [4.189, 11.612, 5.539], [4.215, 1.346, 7.338], [6.26, 2.631, 7.307], [6.311, 4.054, 5.414], [4.133, 5.818, 1.09], [4.245, 7.318, 3.229], [6.254, 9.223, 3.202], [6.417, 10.329, 0.952], [4.331, 5.471, 5.287], [4.203, 7.237, 7.383], [6.388, 8.945, 7.414], [6.238, 10.388, 5.405], [8.2, 0.061, 9.469], [8.314, 1.201, 11.585], [1.9, 2.555, 11.595], [2.062, 4.107, 9.478], [0.019, -0.015, 13.777], [8.287, 1.386, 15.873], [2.112, 2.595, 15.948], [1.971, 4.022, 13.752], [0.017, 5.977, 9.452], [8.265, 7.346, 11.837], [2.123, 8.986, 11.867], [2.004, 10.314, 9.462], [8.124, 5.677, 14.037], [8.288, 7.279, 15.881], [1.908, 8.809, 15.698], [2.1, 10.399, 13.85], [4.343, -0.021, 9.348], [4.16, 1.237, 11.805], [6.458, 2.76, 11.814], [6.257, 4.176, 9.445], [4.176, 11.608, 14.051], [4.185, 1.337, 15.913], [6.199, 2.695, 15.861], [6.316, 4.039, 13.884], [4.141, 5.706, 9.495], [4.228, 7.252, 11.606], [6.227, 9.181, 11.599], [6.345, 10.37, 9.439], [4.326, 5.399, 13.652], [4.166, 7.253, 15.668], [6.387, 8.853, 15.644], [6.24, 10.405, 13.75], [8.296, 0.221, 17.892], [8.318, 1.675, 20.112], [2.208, 3.105, 20.246], [2.101, 4.332, 17.895], [8.31, 0.278, 22.335], [8.313, 1.699, 24.241], [1.973, 3.065, 24.157], [2.079, 4.455, 22.206], [8.313, 5.871, 17.845], [-0.003, 7.342, 19.995], [2.055, 8.96, 20.03], [2.094, 10.478, 17.89], [8.318, 5.755, 22.11], [8.318, 7.423, 24.197], [2.115, 8.97, 24.261], [2.066, 10.482, 22.154], [4.174, 0.27, 18.11], [4.165, 1.713, 20.078], [6.128, 3.103, 20.219], [6.207, 4.336, 17.881], [4.163, 0.237, 21.966], [4.165, 1.623, 24.201], [6.345, 3.075, 24.135], [6.238, 4.459, 22.182], [4.157, 5.901, 17.924], [4.155, 7.368, 20.087], [6.258, 8.931, 20.051], [6.214, 10.433, 17.907], [4.161, 5.747, 22.202], [4.159, 7.389, 24.25], [6.2, 8.97, 24.293], [6.242, 10.462, 22.163], [8.309, 0.349, 26.243], [8.32, 1.636, 28.586], [2.208, 3.08, 28.706], [2.076, 4.435, 26.416], [8.303, 0.261, 30.838], [8.283, 1.66, 32.753], [1.951, 2.988, 32.556], [2.078, 4.464, 30.674], [8.319, 5.976, 26.366], [0.003, 7.368, 28.54], [2.053, 8.966, 28.541], [2.069, 10.508, 26.394], [8.308, 5.756, 30.605], [8.312, 7.337, 32.727], [2.094, 8.83, 32.641], [2.089, 10.503, 30.652], [4.163, 0.317, 26.521], [4.161, 1.692, 28.518], [6.126, 3.07, 28.658], [6.238, 4.443, 26.395], [4.166, 0.285, 30.416], [4.166, 1.6, 32.642], [6.341, 3.019, 32.502], [6.24, 4.464, 30.617], [4.156, 5.972, 26.402], [4.158, 7.386, 28.596], [6.268, 8.934, 28.603], [6.242, 10.484, 26.452], [4.176, 5.784, 30.721], [4.177, 7.316, 32.872], [6.245, 8.919, 32.822], [6.213, 10.475, 30.715]]}, "run_times": ["r²SCAN+rVV10 relaxation of a strained layer in VASP, 2 runs (32 atoms): 1,756 to 4,712 s each on 16 vCPUs (AMD EPYC).", "r²SCAN and HSE06 levels of a strained layer in VASP, 2 runs (32 atoms): 1,200 to 1,855 s each on 16 vCPUs (AMD EPYC).", "r²SCAN levels of a strained layer, without and with spin–orbit coupling, in VASP, 2 runs (32 atoms): 747 to 818 s each on 16 vCPUs (AMD EPYC, Intel Xeon).", "r²SCAN relaxation of the superlattice in VASP (128 atoms): 4,948 s on 60 vCPUs (AMD EPYC)."]}